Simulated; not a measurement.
{"formula": "Rb3BP2", "space_group": "C2/c", "property": "spin–orbit splittings at the band edges", "method": {"name": "r²SCAN with spin–orbit coupling", "program": "dft", "known_error": "In our tests on 11 semiconductors with no atom heavier than tellurium, r²SCAN's split-off energies were typically 5% under the measured ones (in Carrier and Wei, arXiv:cond-mat/0403409), while its gaps are usually too narrow, and its spin splittings have had only one test against measurement (Sakano et al., arXiv:1205.3005)."}, "notes": ["The bands, and so the gap, were made self-consistent with spin–orbit coupling, with no atom moved.", "The crystal has an inversion, which with time reversal keeps every level twofold, so no band's spins are split.", "Coordinates of k are in the reciprocal axes of the conventional cell.", "The remaining notes are on the crystal's structure and ground state.", "The gap in r²SCAN+rVV10 is typically 20 to 30% too narrow, by our tests."], "structure": {"cell": {"a": 9.472, "b": 9.154, "c": 9.412, "beta": 110.79}, "sites": [["Rb", "4e", 0, 0.1545, 0.25], ["Rb", "8f", 0.2069, 0.4493, 0.9836], ["B", "4e", 0, 0.7829, 0.25], ["P", "8f", 0.1221, 0.22, 0.6447]], "relaxed_in": "r²SCAN+rVV10", "starting_structure": "a measured one from the Crystallography Open Database"}, "values": {"r²SCAN_gap_without_the_coupling_eV": 2.12, "r²SCAN_gap_with_the_coupling_eV": 2.11, "valence_top_at": "zone-boundary point k = (0, 1, 0)", "conduction_bottom_at": "near k = (0.61, 0, −0.41)", "valence_spin_splitting_meV": 0, "valence_spin_splitting_coefficient_α_eV_Å": 0, "conduction_spin_splitting_meV": 0, "conduction_spin_splitting_coefficient_α_eV_Å": 0}, "ground_state": {"method": "r²SCAN+rVV10", "program": "dft", "energy_above_hull_meV_per_atom": 0, "magnetic_order": "none"}, "notes_on_the_results": {"notes": ["Without the coupling, neither edge is a threefold level that lies clear of the other bands, so no split-off energy is given."]}, "run_times": {"this_property": ["r²SCAN single point, 2 runs (12 atoms): 8 s (30 k-points) and 15 s (96 k-points) on 4 vCPUs (AMD EPYC).", "r²SCAN single point with band energies (12 atoms, 30 k-points, bands at 72 k-points): 15 s on 16 vCPUs (AMD EPYC).", "r²SCAN single point with band energies, 2 runs (12 atoms, 30 k-points): 13 s (bands at 15 k-points) and 15 s (bands at 30 k-points) on 4 vCPUs (AMD EPYC).", "r²SCAN+SOC single point with band energies (12 atoms, 30 k-points, with a search for the band edges over many further k-points): 16 s on 16 vCPUs (AMD EPYC).", "Together these used 12 vCPU-minutes."]}}